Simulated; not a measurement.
{"formula": "Ca2CuGa3Ge4", "space_group": "P-4m2", "property": "optical response and colour of a metal", "method": {"name": "r²SCAN", "program": "dft", "known_error": "In our tests on 21 metals, its reflectance near 633 nm missed the measured one by 4 percentage points in the median, but by 19 to 28 in copper, TiN and AuAl₂, and in an earlier test by 38 in VN."}, "notes": ["The spectrum is that of independent particles, without local fields or spin–orbit coupling. The free electrons' damping isn't calculated, but taken as 0.1 eV. The transitions between bands are smeared by 0.1 eV, and their lifetimes, which would smooth peaks and dips, are left out.", "A reflectance is a flat surface's at normal incidence, and the colour is that of its mirror reflection in daylight. They and ε are means over polarisations. The film is free-standing and has that mean ε, and the sunlight is AM1.5G. The sphere is far smaller than the wavelength, and a value for a range is a mean over photon energy. The dip is the lowest clear local minimum from 390 to 750 nm, and its place is only rough.", "The lowest plasmon is taken as the first energy at which ε₁ rises through zero with an ε₂ under 2, or under 5 if that zero is sharp. The strongest peak of energy loss can lie far higher. Over 8 eV ε₁ often grazes zero, so the plasmon can be many eV wide, and another zero could have counted. Its energy hasn't been tested against measurement."], "structure": {"cell": {"a": 4.47, "c": 9.959}, "sites": [["Ca", "2g", 0, 0.5, 0.2389], ["Cu", "1a", 0, 0, 0], ["Ga", "1b", 0.5, 0.5, 0], ["Ga", "2g", 0, 0.5, 0.6287], ["Ge", "1c", 0.5, 0.5, 0.5], ["Ge", "1d", 0, 0, 0.5], ["Ge", "2g", 0, 0.5, 0.8742]], "relaxed_in": "r²SCAN", "starting_structure": "a calculated one from the Alexandria database"}, "values": {"unscreened_plasma_energy_of_free_electrons_eV": 5.53, "least_unscreened_plasma_energy_over_polarisations_eV": 1.77, "polarisation_of_plasmon_and_onset": "across c", "lowest_plasmon_eV": 14.19, "interband_onset_eV": null, "reflectance_percent": {"450 nm": 56, "550 nm": 57, "633 nm": 56, "650 nm": 57}, "permittivity_at_633_nm": {"ε1": 5.4, "ε2": 23}, "dip_in_reflectance": {"wavelength_nm": 600, "reflectance_percent": 55}, "interband_ε2": {"0.5 eV": 41, "0.75 eV": 22, "1 eV": 22, "1.25 eV": 15, "1.5 eV": 12, "2 eV": 23, "3 eV": 19, "5 eV": 7.0}, "colour_CIELAB": {"L*": 80, "a*": -3, "b*": 0, "C*": 3}, "sunlight_absorbed_by_an_opaque_piece_percent": 38, "daylight_through_a_10_nm_film_percent": 17, "width_of_hyperbolic_range_eV": 0.62, "absorption_of_a_small_sphere_in_water_um2_per_um3": {"400 to 700 nm": 12, "700 to 1350 nm": 4.3}, "mean_interband_ε2_from_800_to_2500_nm": 20}, "ground_state": {"method": "r²SCAN", "program": "dft", "energy_above_hull_meV_per_atom": 132, "magnetic_order": "none"}, "notes_on_the_results": {"notes": ["The free electrons' plasma energy is 5.53 eV (6.7 across c and 1.8 along c). The plasmon is given for light polarised across c, where the crystal conducts best. With the transitions between bands, the lowest plasmon lies at 14.19 eV, where that polarisation's ε₁ rises through zero and ε₂, with the free electrons' part, is 0.24.", "Up to 8 eV, the mean ε₂ of the transitions between bands has a local peak of 27 at 2.3 eV. For light polarised across c, the ε₂ of the transitions between bands is already over 1 at 0.3 eV, the lowest energy that is looked at, so no onset is given. A clear window, in which it stays under 1 just above the plasmon, is looked for only where the plasmon lies under 5 eV.", "At 633 nm, by axis, ε is −2.7 + 18i across c and 21 + 33i along c. Depending on the polarisation, it reflects 55% across c and 57% along c, a contrast of 2 points.", "The absorption of a small sphere of it in water has no strong, clear peak between 0.5 and 5 eV, but rises to 70 μm² per μm³ by 5 eV. The sphere's plasmon needs ε₁ near −3.5 and a small ε₂.", "From 0.80 eV to 1.42 eV the crystal is hyperbolic: ε₁ is negative for one polarisation and positive for another, and in both larger in size than ε₂. The loss matters least at 1.20 eV, where ε is −30 + 22i across c and 20 + 9.4i along c. Its lower end is set by the positive ε₁, and just beyond it ε is 13 + 13i along c. Its upper end is set by the negative ε₁, and just beyond it ε is −15 + 15i across c."]}, "run_times": {"this_property": ["r²SCAN single point with independent-particle optics (10 atoms, 294 k-points, 147-point k-mesh for the optics, 137 bands, k·p interpolation between the k-points): 67 s on 4 vCPUs (AMD EPYC)."]}}